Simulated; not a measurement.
{"material": "amorphous SiO₂/largely crystalline HfO₂ with an oxide layer of 75% Li and 25% V", "family": "dipole layers between amorphous silica and largely crystalline hafnia", "design": {"dopant": "V", "codopant": "Li", "share": 75}, "added_cations_1e14_per_cm2": {"Li": 5.44, "V": 1.81}, "method": "Learned potentials made this structure. NEP89 quenched the two films, and PET-MAD relaxed them, and then, with every mass set to 25 u, melted the middle of the stack at 5000 K, held it at 3200 K for 4.5 ps, cooled it to 1400 K in 9 ps and then to 100 K, and relaxed it. r²SCAN at 500 eV (PAW, Γ point, dipole correction) then relaxed it for up to 12 steps, towards 0.12 eV/Å. Atoms tagged 0 stayed where the potentials put them, and those tagged 2 moved as one body. The undoped stacks' and crystalline oxides' values were calculated beforehand in the DFT code, with the same PAW files. A threshold shift is the vacuum step of a blank, which is the same stack with a layer of HfO₂, less this stack's.", "check_against_measurements": "This method missed its check: for six elements, differences between mean shifts were 0.32 V off, where 0.25 was allowed and predicting no change gives 0.44. That supports a large change's direction, and not its size. The other quantities are unchecked. No measured shift was compared for Li. No measured shift was compared for V.", "limits": "There is no silicon channel, gate metal or fixed charge, and the layer was put at the interface by hand. The potentials have no explicit long-range electrostatics. PET-MAD's energies favour large dipoles more than r²SCAN's do, so it probably exaggerates differences between layers. The slab's free faces can set its gap. The melt's height is fixed by an assumed volume for each oxide, which the added thickness mostly repeats.", "note": "This is one small glass. Its step scatters from glass to glass by 0.6 to 1.2 V, depending on the layer, so only the mean of many is a prediction. A state's shares are as the DFT code divides it among the atoms, and another division would give other shares.", "zero_of_the_shifts": "The blank only adds HfO₂ to HfO₂, which should shift nothing, yet its vacuum step lies 0.26 ± 0.05 V from that of the stack with no layer, for an unknown cause. So the zero of these shifts is unsure by about that much, and those from the blank were mostly more negative than the measured ones.", "threshold_shift_of_all_cells_V": {"mean": -0.813, "standard_error": 0.087, "cells": 126, "mean_from_the_stack_with_no_layer": -0.547}, "r2SCAN": {"vacuum_step_hafnia_less_silica_eV": 0.681, "slab_gap_eV": 2.19, "highest_filled_state_shares": {"Si": 0.0, "O": 0.95, "Hf": 0.04, "Li": 0.0, "V": 0.0}, "lowest_empty_state_shares": {"Si": 0.01, "O": 0.26, "Hf": 0.02, "Li": 0.0, "V": 0.7}, "threshold_shift_V": -2.207, "largest_force_left_eV_per_angstrom": 0.051, "dopants": {"Li": {"effective_coordination_number": 2.9, "oxygen_bond_angstrom": 1.939, "share_of_its_oxygens_on_Si": 0.47, "share_of_its_oxygens_on_Hf": 0.4}, "V": {"effective_coordination_number": 3.72, "oxygen_bond_angstrom": 1.725, "share_of_its_oxygens_on_Si": 0.25, "share_of_its_oxygens_on_Hf": 0.5}}, "Si_O_Si_bridges": 44, "oxygens_on_one_Si": 8, "O_O_bonds": 0}, "structure_from_the_learned_potentials": {"cell_angstrom": [10.5, 10.5, 28.0], "elements": "Si Si O O Si O Si O Si Si O O O O O O Si O O Si O O Si O O O O O Si O O O O Si O O Si Si O O Si O Si Si O O Si Si O O O O O O Si O O O O O O O Si O O Si O Si Si O O Si O O O Hf Hf O Hf Hf O Hf Hf O O O O O O Hf O O O O O O O O O Hf Hf O O O Hf Hf O O O Hf O O O O Hf O Hf O O Hf Hf O Hf Hf Hf Hf O O O O O Hf O Hf O O O O O Hf O O O Hf O Li O O Li Li O O Li O O Li V O Li V", "tags": "1010111100011110001000011011000000011001111000111010100111000110000100011122122211121221221112212221211211121222212111221211212111222211212111221111111111111111", "positions_angstrom": [[1.127, 3.778, 11.829], [3.743, 7.962, 6.181], [1.277, 5.418, 11.807], [6.683, 7.696, 8.076], [10.35, 6.23, 11.904], [1.353, 7.977, 9.438], [7.872, 9.907, 13.182], [2.717, 5.625, 9.246], [7.82, 4.75, 7.234], [2.595, 2.684, 7.51], [5.491, 1.182, 6.347], [2.705, 7.986, 13.847], [4.659, 8.071, 11.986], [6.873, 0.694, 13.266], [5.912, 9.702, 10.255], [7.615, 5.301, 8.752], [2.109, 6.927, 8.49], [10.08, 1.79, 8.346], [6.41, 6.948, 10.455], [6.416, 6.373, 8.96], [4.412, 10.348, 8.309], [3.906, 3.559, 7.829], [4.159, 0.345, 6.773], [0.227, 3.358, 13.106], [7.289, 8.783, 12.161], [9.396, 4.462, 7.07], [9.333, 3.143, 15.168], [4.33, 1.338, 10.596], [6.806, 7.455, 6.464], [1.114, 6.364, 7.358], [6.284, 1.548, 8.843], [2.072, 2.208, 8.946], [2.573, 7.153, 5.328], [4.028, 4.717, 8.95], [5.128, 5.672, 8.297], [0.284, 3.442, 10.41], [10.23, 8.058, 9.546], [6.64, 1.864, 7.278], [7.368, 5.939, 6.208], [2.575, 3.011, 11.807], [1.202, 8.444, 13.689], [0.049, 7.408, 13.016], [10.481, 10.239, 11.621], [9.496, 8.738, 6.536], [3.752, 9.564, 5.881], [1.523, 3.654, 6.837], [6.427, 2.233, 13.657], [0.597, 2.063, 9.587], [4.499, 4.016, 10.36], [0.493, 5.216, 5.141], [9.179, 5.201, 12.2], [6.892, 3.44, 7.001], [0.483, 8.855, 15.07], [9.544, 8.254, 8.097], [1.056, 6.641, 5.766], [9.868, 6.696, 10.37], [9.283, 0.091, 12.631], [0.589, 0.946, 10.744], [3.296, 7.754, 7.745], [2.926, 1.389, 6.619], [8.011, 1.134, 6.881], [1.234, 9.642, 12.501], [4.154, 2.766, 11.393], [10.473, 7.84, 5.583], [5.292, 7.533, 5.848], [9.605, 1.288, 6.852], [10.063, 10.273, 6.471], [5.25, 0.48, 9.551], [0.107, 3.94, 6.133], [7.954, 8.522, 5.994], [10.096, 2.412, 5.744], [6.008, 8.378, 11.237], [2.998, 9.295, 18.986], [8.238, 9.255, 19.011], [1.726, 4.065, 21.042], [8.446, 0.564, 22.424], [6.621, 2.143, 17.218], [4.445, 7.569, 20.849], [3.199, 0.566, 22.434], [5.86, 2.315, 21.324], [8.384, 5.68, 18.578], [1.521, 9.318, 17.522], [1.503, 2.163, 17.411], [9.697, 4.068, 20.838], [0.296, 2.197, 19.201], [9.696, 0.566, 20.842], [4.495, 2.319, 22.8], [8.34, 2.531, 18.394], [4.445, 0.569, 20.846], [0.613, 5.816, 21.324], [7.58, 3.374, 13.261], [3.05, 5.814, 18.922], [0.533, 4.052, 17.442], [9.694, 7.567, 20.839], [1.726, 7.568, 21.044], [7.914, 0.438, 17.149], [9.744, 2.318, 22.798], [7.304, 9.317, 22.848], [7.303, 5.812, 22.853], [6.726, 9.3, 17.563], [5.86, 9.316, 21.326], [2.676, 0.441, 17.159], [0.066, 7.441, 17.14], [2.053, 2.316, 22.859], [9.293, 7.482, 18.745], [9.326, 0.572, 18.653], [5.543, 5.918, 19.218], [2.054, 9.316, 22.858], [2.648, 7.636, 17.101], [3.198, 7.566, 22.436], [6.975, 0.566, 21.032], [4.445, 4.073, 20.848], [1.725, 0.566, 21.046], [5.555, 9.304, 19.228], [0.613, 2.315, 21.327], [5.566, 2.231, 19.146], [9.294, 7.618, 15.389], [5.41, 0.452, 17.221], [9.745, 9.312, 22.798], [8.449, 7.562, 22.425], [9.55, 4.082, 18.79], [7.302, 2.313, 22.847], [4.099, 0.586, 18.719], [4.186, 7.569, 18.702], [0.612, 9.315, 21.327], [1.576, 5.884, 17.527], [6.976, 4.066, 21.034], [8.886, 5.709, 14.756], [3.092, 2.484, 18.611], [1.904, 2.722, 15.427], [6.972, 7.564, 21.04], [3.198, 4.066, 22.435], [9.744, 5.813, 22.795], [8.448, 4.063, 22.423], [3.269, 4.615, 16.801], [8.199, 9.067, 14.52], [4.495, 5.816, 22.81], [0.192, 0.545, 17.175], [2.052, 5.816, 22.855], [4.453, 4.186, 18.663], [0.348, 5.924, 19.223], [5.302, 7.881, 17.045], [4.497, 9.318, 22.804], [5.858, 5.813, 21.331], [5.144, 2.644, 12.677], [3.656, 6.592, 12.874], [9.842, 9.26, 10.511], [1.351, 5.578, 15.389], [0.374, 2.146, 14.508], [3.824, 7.747, 15.614], [0.288, 9.286, 19.123], [8.063, 7.789, 16.934], [6.725, 5.781, 17.692], [6.228, 2.297, 15.23], [5.928, 4.042, 17.35], [3.343, 9.176, 12.459], [2.556, 4.39, 15.219], [3.513, 4.842, 13.96], [8.819, 4.874, 10.344], [9.04, 4.145, 13.923]]}, "structure_after_r2SCAN": {"cell_angstrom": [10.5, 10.5, 28.0], "elements": "Si Si O O Si O Si O Si Si O O O O O O Si O O Si O O Si O O O O O Si O O O O Si O O Si Si O O Si O Si Si O O Si Si O O O O O O Si O O O O O O O Si O O Si O Si Si O O Si O O O Hf Hf O Hf Hf O Hf Hf O O O O O O Hf O O O O O O O O O Hf Hf O O O Hf Hf O O O Hf O O O O Hf O Hf O O Hf Hf O Hf Hf Hf Hf O O O O O Hf O Hf O O O O O Hf O O O Hf O Li O O Li Li O O Li O O Li V O Li V", "tags": "1010111100011110001000011011000000011001111000111010100111000110000100011122122211121221221112212221211211121222212111221211212111222211212111221111111111111111", "positions_angstrom": [[1.012, 3.851, 11.753], [3.743, 7.962, 6.181], [1.128, 5.488, 11.732], [6.683, 7.696, 8.076], [10.188, 6.272, 11.844], [1.35, 7.972, 9.44], [7.775, 10.0, 13.043], [2.712, 5.621, 9.232], [7.82, 4.75, 7.234], [2.595, 2.684, 7.51], [5.491, 1.182, 6.347], [2.479, 7.914, 13.811], [4.66, 8.075, 12.096], [6.712, 0.732, 13.019], [5.8, 9.706, 10.278], [7.615, 5.301, 8.752], [2.109, 6.927, 8.49], [10.08, 1.79, 8.346], [6.319, 6.958, 10.441], [6.416, 6.373, 8.96], [4.412, 10.348, 8.309], [3.906, 3.559, 7.829], [4.159, 0.345, 6.773], [0.071, 3.389, 12.968], [7.324, 8.81, 12.025], [9.396, 4.462, 7.07], [9.075, 3.115, 14.966], [4.252, 1.38, 10.523], [6.806, 7.455, 6.464], [1.114, 6.364, 7.358], [6.284, 1.548, 8.843], [2.072, 2.208, 8.946], [2.573, 7.153, 5.328], [4.028, 4.717, 8.95], [5.128, 5.672, 8.297], [0.201, 3.514, 10.297], [10.228, 8.106, 9.542], [6.64, 1.864, 7.278], [7.368, 5.939, 6.208], [2.443, 3.07, 11.647], [0.988, 8.434, 13.684], [-0.166, 7.456, 12.948], [10.432, 10.318, 11.608], [9.496, 8.738, 6.536], [3.752, 9.564, 5.881], [1.523, 3.654, 6.837], [6.263, 2.242, 13.507], [0.589, 2.101, 9.579], [4.488, 4.036, 10.348], [0.493, 5.216, 5.141], [9.023, 5.227, 12.074], [6.892, 3.44, 7.001], [0.241, 8.812, 15.054], [9.544, 8.254, 8.097], [1.056, 6.641, 5.766], [9.77, 6.768, 10.318], [9.189, 0.226, 12.542], [0.586, 1.032, 10.775], [3.296, 7.754, 7.745], [2.926, 1.389, 6.619], [8.011, 1.134, 6.881], [1.103, 9.679, 12.551], [4.025, 2.793, 11.326], [10.473, 7.84, 5.583], [5.292, 7.533, 5.848], [9.605, 1.288, 6.852], [10.063, 10.273, 6.471], [5.214, 0.5, 9.557], [0.107, 3.94, 6.133], [7.954, 8.522, 5.994], [10.096, 2.412, 5.744], [5.958, 8.378, 11.251], [2.33, 9.2, 18.772], [7.541, 9.112, 18.835], [1.002, 3.958, 20.832], [7.721, 0.457, 22.213], [6.007, 2.045, 17.076], [3.72, 7.463, 20.638], [2.475, 0.459, 22.223], [5.136, 2.208, 21.113], [7.722, 5.586, 18.277], [0.895, 9.222, 17.298], [0.848, 2.056, 17.214], [8.972, 3.961, 20.627], [-0.384, 2.096, 18.984], [8.971, 0.46, 20.631], [3.771, 2.212, 22.589], [7.686, 2.448, 18.205], [3.72, 0.463, 20.635], [-0.112, 5.709, 21.113], [7.381, 3.38, 13.048], [2.362, 5.698, 18.773], [-0.086, 3.958, 17.242], [8.97, 7.46, 20.628], [1.001, 7.461, 20.833], [7.288, 0.326, 16.994], [9.019, 2.212, 22.587], [6.579, 9.21, 22.637], [6.578, 5.705, 22.642], [6.091, 9.202, 17.379], [5.136, 9.209, 21.115], [2.043, 0.346, 16.933], [-0.519, 7.339, 16.961], [1.328, 2.209, 22.648], [8.625, 7.382, 18.536], [8.696, 0.447, 18.456], [4.864, 5.801, 19.0], [1.329, 9.21, 22.648], [2.051, 7.509, 16.932], [2.473, 7.459, 22.225], [6.25, 0.459, 20.822], [3.721, 3.966, 20.638], [1.0, 0.459, 20.835], [4.862, 9.215, 19.009], [-0.112, 2.209, 21.117], [4.885, 2.12, 18.95], [8.876, 7.597, 15.238], [4.776, 0.354, 16.988], [9.02, 9.205, 22.588], [7.724, 7.456, 22.214], [8.898, 3.999, 18.573], [6.577, 2.207, 22.636], [3.445, 0.474, 18.495], [3.529, 7.455, 18.514], [-0.113, 9.208, 21.116], [0.945, 5.778, 17.354], [6.251, 3.959, 20.823], [8.474, 5.696, 14.579], [2.42, 2.376, 18.409], [1.417, 2.626, 15.272], [6.247, 7.457, 20.829], [2.473, 3.959, 22.224], [9.019, 5.706, 22.584], [7.724, 3.956, 22.212], [2.664, 4.57, 16.631], [8.04, 9.218, 14.407], [3.77, 5.71, 22.599], [-0.447, 0.451, 16.96], [1.327, 5.71, 22.644], [3.776, 4.066, 18.472], [-0.346, 5.819, 19.01], [4.73, 7.72, 16.875], [3.772, 9.212, 22.594], [5.133, 5.707, 21.12], [4.931, 2.667, 12.639], [3.514, 6.542, 12.911], [9.866, 9.356, 10.448], [0.768, 5.495, 15.17], [-0.008, 2.01, 14.224], [3.338, 7.595, 15.562], [-0.408, 9.19, 18.884], [7.515, 7.777, 16.64], [6.012, 5.65, 17.456], [6.042, 2.251, 15.063], [5.235, 3.911, 17.132], [3.33, 9.144, 12.649], [1.992, 4.309, 15.05], [3.026, 4.761, 13.843], [8.871, 4.734, 10.256], [8.799, 4.171, 13.77]]}, "run_times": ["melt and quench of 2 cells with the learned potential PET-MAD, 64 runs (160 atoms): 2,052 to 5,844 s each on 4 vCPUs (AMD EPYC, Intel Xeon).", "r²SCAN relaxation, 127 runs (160 atoms): 99 to 671 s each on 16 vCPUs (AMD EPYC, Intel Xeon).", "HSE06 single point, 4 runs (160 atoms): 463 to 882 s each on 16 vCPUs (AMD EPYC, Intel Xeon)."]}